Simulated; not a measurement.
{"fragment": "RuO(EtCp)", "formula": "RuC7H9O", "abbreviations": {"EtCp": "ethylcyclopentadienyl, C7H9"}, "face": "Ru(0001)", "about": "Part of a network of reactions for the thermal atomic layer deposition of Ru on itself. The slab was cut from the crystal at rev-vdW-DF2's lattice (a = 2.711, c = 4.276 Å), and is 6.4 Å thick, with its lowest 50% of atoms held. In rev-vdW-DF2's tests of this slab with Cl, CO and an adatom, a finer k-mesh than the energies' moved an energy of adsorption by up to 0.01 eV (0.5%), a wider cell (where the site was the same) by 0.01 eV (0.6%), and more held layers by 0.07 eV (3.3%), where the percentages are of those energies' mean size.", "method": "Plane-wave PAW DFT. rev-vdW-DF2 made the structures and vibrations, from starts that learned potentials proposed, and r²SCAN+rVV10, optB88-vdW and RPBE are single points on those structures. optB88-vdW is close kin to rev-vdW-DF2, so their agreement shows little, and RPBE has no dispersion, so it binds large fragments too weakly. A star marks what is adsorbed. Each fragment is alone in its cell on a clean face, where a film that grows is crowded and rough. Energies are electronic, with no zero-point energy unless they say so. The slab is Ru64, with its lowest 32 atoms held, in a cell of 1.02 nm² by 25 Å, with a dipole correction. Its k-mesh is 2×2 shifted for structures and 3×3 shifted for energies, which are extrapolated from a Gaussian smearing of 0.2 eV. Each energy had a search for lower electronic states. rev-vdW-DF2's also tested for a magnet, and the other methods have spin only where it found one. Free molecules and solids were relaxed in rev-vdW-DF2 too, in cells and meshes of their own, and each method has one cutoff for them and the slab. Atoms count as bonded within 1.22 times the sum of their covalent radii plus 0.1 Å, and hollows of different stacking aren't told apart. Wavenumbers are with the slab held still, so by the reduced mass the stretch of a bond to one of its atoms is too low, by up to about half where that atom is much the lighter.", "search": "The learned potential PET-MAD relaxed 64 starts, which were made by docking it at random sites. It then tried 32 changes to the lowest. Another learned potential relaxed 96 more starts. DFT relaxed 5 of the proposed structures.", "known_errors": ["Against 9 binding energies of H, O and small molecules on Ru, Rh and Ir, derived from measurements, the mean absolute error was 0.33 eV (29% of the mean size) in rev-vdW-DF2, 0.49 (43%) in r²SCAN+rVV10, 0.33 (29%) in optB88-vdW and 0.29 (25%) in RPBE. In rev-vdW-DF2, all of them were too strong. RPBE's error is mostly that of NH₃ and two alkanes, which it binds too weakly or not at all. In rev-vdW-DF2, 7 differences between them of over 0.2 eV (0.61 on average) were 25% off, and 100% had the right sign. So rev-vdW-DF2 missed our pass mark (0.2 eV and 25%, with differences under 50% off and 85% right in sign). Trends between faces are barely tested. No measured case had a halogen, a precursor or a large ligand, or was on Mo or a compound.", "In all 26 whole reactions that were checked against tabulated enthalpies (of metal halides, carbonyls and RuO₄), all four methods put the way from the gaseous precursor to the film too far uphill, by a mean 1.6 to 1.9 eV a molecule (47% to 57% of the mean size). Their spread doesn't show this error, and how it's shared among the steps is unknown.", "A random 75 early fragments were searched again, about three times as hard and from another seed. In rev-vdW-DF2 that found a state over 0.1 eV lower (3% of a mean formation energy) in 6 of them, by at most 0.8 eV. The larger ones among them had had about 50 to 65 starts on PET-MAD, where later ones have 112."], "first_starts_that_became_something_else_on_PET-MAD": {"Ru(EtCp)* + O*": 1}, "formation_energy_eV": {"reaction": "Ru(solid) + 7 CH4(g) + H2O(g) → RuO(EtCp)* + 10.5 H2(g)", "rev-vdW-DF2": 5.86, "r²SCAN+rVV10": 6.5, "optB88-vdW": 5.7, "RPBE": 8.23, "range": "2.53 eV, 38% of their mean size (0.80 eV without RPBE)", "signs": "agree"}, "in_rev-vdW-DF2": {"bonded": "Ru to 3 Ru; O to 2 Ru", "bonds_to_the_slab_Å": {"Ru1–Ru(s)": [2.45, 2.59, 2.63], "O18–Ru(s)": [2.01, 2.08]}, "own_bonds_Å": {"C2–C6": 1.52, "Ru1–C9": 2.27, "C6–C9": 1.5, "Ru1–C10": 2.26, "C9–C10": 1.44, "Ru1–C12": 2.27, "C10–C12": 1.43, "Ru1–C14": 2.24, "C12–C14": 1.43, "Ru1–C16": 2.25, "C9–C16": 1.44, "C14–C16": 1.44, "Ru1–O18": 2.02}, "bader_charge_e": -0.47, "bader_charges_e": {"Ru1": 0.52, "C2": 0.02, "C6": 0.07, "C9": -0.07, "C10": -0.1, "C12": -0.09, "C14": -0.1, "C16": -0.12, "O18": -0.88}, "work_function_eV": {"clean": 5.3, "with_it": 4.22}, "d_band_centre_of_the_bonded_atoms_when_clean_eV": -1.46, "largest_move_of_a_slab_atom_Å": 0.18, "wavenumbers_cm-1": "34 54 59 77 97 108 141 165 222 251 274 306 319 359 415 424 479 555 570 619 750 777 808 819 856 872 890 968 1005 1027 1037 1047 1050 1183 1215 1239 1294 1339 1351 1358 1381 1402 1430 1443 1455 2861 2901 2914 2977 3013 3077 3134 3142 3153", "poses_and_their_eV_above_it_on_the_structures_mesh": [["Ru to 3 Ru; O to 2 Ru", 0.0], ["Ru to 4 Ru; O to 3 Ru", 0.02], ["Ru to 3 Ru; O to 3 Ru", 0.02], ["Ru to 3 Ru; O to 2 Ru", 0.1]], "structure_Å": "Ru1 0.00 0.00 1.98; C2 -3.39 -0.90 3.69; H3 -4.35 -1.43 3.67; H4 -3.35 -0.24 2.80; H5 -3.37 -0.26 4.58; C6 -2.23 -1.89 3.68; H7 -2.29 -2.55 4.57; H8 -2.32 -2.57 2.80; C9 -0.87 -1.27 3.65; C10 -0.47 0.00 4.19; H11 -1.15 0.75 4.58; C12 0.94 0.16 4.04; H13 1.52 1.03 4.33; C14 1.44 -1.00 3.37; H15 2.47 -1.20 3.11; C16 0.33 -1.89 3.15; H17 0.39 -2.89 2.73; O18 -1.04 1.69 1.62; Ru(s) -1.26 -0.78 0.02; Ru(s) 0.26 1.75 0.09; Ru(s) 1.64 -0.69 0.04; Ru(s) -2.45 1.66 0.09"}, "run_times": ["a search for a fragment's poses with the learned potential PET-MAD (82 atoms): 222 s on 16 vCPUs (AMD EPYC).", "relaxations with a learned potential, and not DFT (82 atoms): 18 s on one shared H100.", "rev-vdW-DF2 relaxation of a slab, 6 runs (64 to 82 atoms): 29 to 486 s each on 16 vCPUs (AMD EPYC).", "rev-vdW-DF2 single point on a slab, with a search for lower electronic states, 4 runs (64 to 82 atoms): 18 to 406 s each on 16 vCPUs (AMD EPYC).", "r²SCAN+rVV10 single point on a slab, with a search for lower electronic states, 2 runs (64 to 82 atoms): 115 to 134 s each on 16 vCPUs (AMD EPYC).", "optB88-vdW single point on a slab, with a search for lower electronic states, 2 runs (64 to 82 atoms): 35 to 48 s each on 16 vCPUs (AMD EPYC).", "RPBE single point on a slab, with a search for lower electronic states, 2 runs (64 to 82 atoms): 31 to 37 s each on 16 vCPUs (AMD EPYC).", "rev-vdW-DF2 force constants of an adsorbate by finite differences in the DFT code, 3 runs (82 atoms): 482 to 524 s each on 16 vCPUs (AMD EPYC)."]}